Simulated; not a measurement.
{"formula": "Ti9InGa2", "space_group": "P4/mmm", "property": "altermagnetism and spin splitting", "method": {"name": "r²SCAN", "program": "dft", "known_error": "Its classing of a given order agreed with a second analysis for all 137 antiferromagnets in our tests, so it is as sure as the calculated order and structure."}, "notes": ["The remaining notes are on the crystal's structure and ground state.", "r²SCAN can give a metal moments that are too large, or that the real one lacks, and can choose the wrong order."], "caution": "The crystal's structure or ground state is in some doubt; see the notes after the results.", "structure": {"cell": {"a": 4.088, "c": 12.083}, "sites": [["Ti", "1a", 0, 0, 0], ["Ti", "2e", 0, 0.5, 0.5], ["Ti", "2g", 0, 0, 0.338], ["Ti", "4i", 0, 0.5, 0.1757], ["In", "1c", 0.5, 0.5, 0], ["Ga", "2h", 0.5, 0.5, 0.3369]], "relaxed_in": "r²SCAN", "starting_structure": "a calculated one from the Alexandria database"}, "values": {"is_altermagnet": false, "largest_spin_moment_within_a_sphere_μB": 0.57, "best_other_order_less_best_altermagnet_meV_per_magnetic_atom": -5.3}, "ground_state": {"method": "r²SCAN", "program": "dft", "energy_above_hull_meV_per_atom": 19, "magnetic_order": "antiferromagnetic", "kind_of_order_is_decided_in_this_method": false}, "notes_on_the_results": {"notes": ["In the calculated order, spins are opposed in all of the Ti2–Ti2 pairs at 2.89 Å and in all of the Ti4–Ti4 pairs at 2.89 Å. An element's sites are numbered as they come in the structure. The real crystal's pattern can be another.", "It isn't an altermagnet, since a translation takes one spin's atoms to the other's, which makes the two spins' bands the same at every k-point. Of the orders that were searched, the best altermagnet lies 5.3 meV per magnetic atom higher.", "The remaining notes are on the crystal's structure and ground state.", "The magnetic order is undecided, since the lowest states are too close to rank with confidence."]}}